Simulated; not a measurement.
{"formula": "Hf3RuCu2", "space_group": "P4/mmm", "property": "magnetic moments under pressure", "method": {"name": "r²SCAN, from cells of slightly less and more volume with the shape and atoms relaxed, at 0 K", "program": "dft", "known_error": "In our tests of r²SCAN on three strongly magnetic metals, the net moment's fall with pressure was within 12% of the measured one in two of them, but three times too small in YFe₂, and in 29 crystals whose d ln m/d ln V was 1 or more, another meta-GGA found no magnetic order in half, and typically differed by a factor of two in the rest."}, "notes": ["The values leave out spin–orbit coupling.", "The remaining notes are on the crystal's structure and ground state.", "r²SCAN can give a metal moments that are too large, or that the real one lacks, and can choose the wrong order."], "structure": {"cell": {"a": 3.231, "c": 9.647}, "sites": [["Hf", "1a", 0, 0, 0], ["Hf", "2g", 0, 0, 0.3332], ["Ru", "1d", 0.5, 0.5, 0.5], ["Cu", "2h", 0.5, 0.5, 0.1688]], "relaxed_in": "r²SCAN", "starting_structure": "a calculated one from the Alexandria database"}, "values": {"log_moment_slope_with_log_volume": 0.56, "hydrostatic_bulk_modulus_GPa": 158}, "ground_state": {"method": "r²SCAN", "program": "dft", "energy_above_hull_meV_per_atom": 62, "magnetic_order": "antiferromagnetic"}, "notes_on_the_results": {"notes": ["With 2% less and more volume (steps of 0.02 in ln V), and the shape and atoms relaxed, in the same magnetic order, the pressure changes by +3.28 and −3.02 GPa, which is a bulk modulus of 158 GPa. Each 1% of volume changes a by 0.30% and c by 0.41%.", "The integral of the spin density's size, which is 0.14 μB per atom, changes by −1.06% when squeezed and by +1.18% when stretched, so d ln m/d ln V is 0.56."]}, "run_times": {"this_property": ["r²SCAN relaxation in a fixed cell, 5 runs (12 atoms, 484 k-points, spin-polarised): from 61 s (1 step) to 2.6 min (4 steps) on 16 vCPUs (Intel Xeon), summing to 8.1 min."]}}